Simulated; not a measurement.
{"molecule": "Sb(CF3)", "what": "The cross section and rate for the ionisation of (trifluoromethyl)antimony by electrons, with its polarisability, in the gas", "formula": "CF3Sb", "ligands": {"CF3": "trifluoromethyl"}, "about": "Each species is calculated as one molecule in vacuum, in its lowest form found. Molecules are chosen to fill series, and some have never been made.", "series": ["The ions of M(CF3), in the gas", "The ions of SbX, in the gas", "The ions of Sb(CF3)ₙ, in the gas"], "method": {"structure": "The lowest form found of the neutral, a triplet, from starts that the learned potential OrbMol-v2 proposed. It was relaxed in ωB97X-D3(BJ), in PySCF.", "cross_section": "The binary-encounter-Bethe (BEB) model of Kim and Rudd (Phys. Rev. A 50, 3954), a formula with no fitted constant, on the binding and kinetic energies of Hartree–Fock orbitals from PySCF 2.15.1. Those are in def2-TZVP. The level with the largest share (93%) of the orbital that ωB97X-D3(BJ)'s ion lacks is moved to ωB97M-V's vertical ionisation energy, as is any that lies above that, and the others keep Hartree–Fock's energies, which are often too deep. The rates depend strongly on those levels, so they're rougher than the peak. It's the total over all the ions that a collision gives, but leaves out excitation followed by autoionisation. Orbitals of like energies are listed together. Atoms beyond Ne have that basis uncontracted, and SBKJC core potentials, after Huo and Kim (Chem. Phys. Lett. 319, 576). Ionisation from those cores is left out.", "on_G₀W₀'s_levels": "The same sum, on ωB97X-D3(BJ)'s orbitals in that basis, with their binding energies from PySCF's G₀W₀ (density-fitted, by analytic continuation), and with no level moved. Each estimates a band of the photoelectron spectrum, without spin–orbit coupling, though beyond about 20 eV a real band often breaks up into satellites. Levels that DFT puts deeper than 40 eV only keep DFT's energies, and are marked so. A level's make-up is Löwdin's, in the free atoms' orbitals. Each spin has levels of its own, which only roughly stand for the ion's multiplets.", "dipole_and_polarisability": "ωB97M-V without its VV10 term, in PySCF, with all electrons in x2c-TZVPPall and diffuse functions. The polarisability is the electronic part alone, from the dipole in small static fields."}, "checks_against_measurements": ["On 13 measured peak cross sections of main-group molecules (etchants, CO2 and halides of Si, Ga, Ge and Sn), BEB on Hartree–Fock's levels is off by a mean of 1.54 Å² (20.6%), and it misses the limits that were set beforehand (20% in values, 50% in their differences, and 85% of those with the right sign). Its mean signed error is -9.8%, and its largest is 3.71 Å². Its differences between related molecules are 38% off, and 10 of the 11 that are clearly not zero have the right sign. On those 13, BEB on G₀W₀'s levels is off by 22.7%, and misses the limits too. On 7 more (alcohols, oxides of nitrogen and C2H2), which are too few to judge, the two are off by 12.5% and 20.6%, or 16.1% and 19.5% with a rough value for SiMe4.", "The rates, and the cross sections away from the peak, aren't checked.", "On 240 measured photoelectron bands up to 20 eV, of 50 small closed-shell molecules with no metal (matched in order), G₀W₀ is off by a mean of 0.24 eV (1.6%) and at most 1.0 eV, which passes the limit of 3% that was set beforehand. On 58 measured first bands of closed shells, many with heavy atoms, G₀W₀ is off by a mean of 0.15 eV (1.3%) and at most 0.5 eV, which passes the limit of 3% that was set beforehand. Radicals' aren't checked.", "On 16 measured polarisabilities (of hydrides, halides, three metallocenes and OsO4), ωB97M-V is off by a mean of 0.31 Å³ (3.6%), which passes the limit of 6% that was set beforehand, as do its trends. It had no case like this one, so this counts as unchecked."], "vertical_ionisation_energy_eV": {"ωB97M-V": 9.0, "PBE0-D3(BJ)": 9.08, "r²SCAN-D4": 9.14, "B2GP-PLYP-D3(BJ)": 9.03, "CCSD(T)": 9.07}, "Hartree–Fock_orbitals_[binding_eV,kinetic_eV,electrons]": [[9.7, 11.6, 2, "moved to the ionisation energy"], [11.4, 34.7, 1], [12.1, 43.2, 1], [16.4, 36.3, 1], [17.5, 94.3, 2], [17.9, 90.9, 4], [19.1, 84.8, 4], [19.2, 42.0, 1], [22.0, 75.6, 4], [22.1, 58.2, 1], [22.7, 45.3, 1], [26.1, 75.9, 2], [44.2, 105.4, 4], [46.7, 91.8, 2], [312.7, 436.6, 2], [716.5, 1013.4, 6]], "BEB_cross_section_Å²": {"10 eV": 0.285, "12 eV": 0.869, "15 eV": 1.78, "20 eV": 3.06, "30 eV": 5.41, "50 eV": 7.54, "70 eV": 8.18, "100 eV": 8.21, "200 eV": 6.93, "500 eV": 4.33, "1000 eV": 2.7}, "its_peak": {"eV": 85, "Å²": 8.28}, "BEB_rate_coefficient_for_Maxwellian_electrons_m³_per_s": {"kT = 2 eV": {"value": 4e-16, "with_the_methods'_highest_and_lowest_ionisation_energies": [3.6e-16, 4e-16]}, "kT = 3 eV": {"value": 2.5e-15, "with_the_methods'_highest_and_lowest_ionisation_energies": [2.3e-15, 2.5e-15]}, "kT = 5 eV": {"value": 1.3e-14, "with_the_methods'_highest_and_lowest_ionisation_energies": [1.2e-14, 1.3e-14]}, "kT = 10 eV": {"value": 5.8e-14, "with_the_methods'_highest_and_lowest_ionisation_energies": [5.7e-14, 5.8e-14]}}, "on_G₀W₀'s_levels": {"G₀W₀_levels_[binding_eV,kinetic_eV,electrons,make-up]": [[9.3, 12.8, 2, "95% Sb 5p"], [11.0, 46.3, 1, "33% Sb 5p, 28% F 2p"], [11.4, 49.8, 1, "33% Sb 5p, 32% F 2p"], [15.0, 96.4, 2, "100% F 2p"], [15.6, 38.4, 1, "61% Sb 5s, 38% F 2p"], [15.6, 91.5, 4, "98% F 2p"], [16.6, 85.2, 4, "99% F 2p"], [17.0, 47.4, 1, "49% F 2p, 45% Sb 5s"], [19.6, 46.4, 1, "44% F 2p, 33% C 2p"], [19.8, 77.4, 4, "75% F 2p"], [19.9, 37.1, 1, "36% Sb 5s, 32% F 2p"], [23.2, 77.3, 2, "51% F 2p, 21% C 2s"], [37.8, 105.9, 4, "83% F 2s"], [40.4, 90.2, 2, "69% F 2s"], [286.2, 436.0, 2, "100% C 1s", "DFT's"], [674.7, 1012.8, 6, "100% F 1s", "DFT's"]], "BEB_cross_section_Å²": {"10 eV": 0.163, "12 eV": 0.724, "15 eV": 1.59, "20 eV": 3.21, "30 eV": 5.98, "50 eV": 8.41, "70 eV": 9.14, "100 eV": 9.19, "200 eV": 7.75, "500 eV": 4.84, "1000 eV": 3.02}, "its_peak": {"eV": 85, "Å²": 9.25}, "BEB_rate_coefficient_for_Maxwellian_electrons_m³_per_s": {"kT = 2 eV": 3.3e-16, "kT = 3 eV": 2.2e-15, "kT = 5 eV": 1.3e-14, "kT = 10 eV": 6.2e-14}, "agreement": "Its first level, at 9.34 eV, is 1% above ωB97M-V's vertical ionisation energy without its spin–orbit shift. Its peak is 12% above that on Hartree–Fock's levels, and its rate at kT = 3 eV is 10% below theirs."}, "in_ωB97M-V": {"dipole_moment_D": 2.42, "mean_polarisability_Å³": 8.58}, "atoms_in_ωB97X-D3(BJ)_Å": "Sb 0.000 0.000 0.000; F -0.247 -0.850 2.852; C -1.080 -0.440 1.871; F -1.738 0.641 2.343; F -2.000 -1.415 1.707", "run_times": ["ωB97X-D3(BJ) relaxations of a neutral species, with its vibrations, and its single points in four functionals and with spin–orbit coupling, and its ions at that structure, its Hartree–Fock orbitals and its dipole in small fields, in PySCF (5 atoms): 482 s on 4 vCPUs (AMD EPYC).", "ωB97X-D3(BJ) single points of a neutral and its cation, with the neutral's Hartree–Fock orbitals and G0W0 levels, in PySCF (5 atoms): 59 s on 4 vCPUs (AMD EPYC)."]}